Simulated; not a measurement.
{"formula": "CaFeRuAs2", "space_group": "I-4m2", "property": "magnetic moments under pressure", "method": {"name": "r²SCAN, from cells of slightly less and more volume with the shape and atoms relaxed, at 0 K", "program": "dft", "known_error": "In our tests of r²SCAN on three strongly magnetic metals, the net moment's fall with pressure was within 12% of the measured one in two of them, but three times too small in YFe₂, and in 29 crystals whose d ln m/d ln V was 1 or more, another meta-GGA found no magnetic order in half, and typically differed by a factor of two in the rest."}, "notes": ["The remaining notes are on the crystal's structure and ground state.", "r²SCAN puts the magnetic metals Cr, Fe and Co too low in energy beside many of their compounds, so one that has been made can seem unstable, most of all where that element is among its competing phases.", "r²SCAN can give a metal moments that are too large, or that the real one lacks, and can choose the wrong order."], "caution": "The crystal's structure or ground state is in some doubt; see the notes after the results.", "structure": {"cell": {"a": 3.952, "c": 11.835}, "sites": [["Ca", "2a", 0, 0, 0], ["Fe", "2c", 0, 0.5, 0.25], ["Ru", "2d", 0, 0.5, 0.75], ["As", "4e", 0, 0, 0.3685]], "relaxed_in": "r²SCAN", "starting_structure": "a calculated one from the Open Quantum Materials Database"}, "values": {"log_moment_slope_with_log_volume": 0.38, "hydrostatic_bulk_modulus_GPa": 76.7}, "ground_state": {"method": "r²SCAN", "program": "dft", "energy_above_hull_meV_per_atom": 87, "magnetic_order": "antiferromagnetic"}, "notes_on_the_results": {"notes": ["With 2% less and more volume (steps of 0.02 in ln V), and the shape and atoms relaxed, in the same magnetic order, the pressure changes by +1.58 and −1.49 GPa, which is a bulk modulus of 76.7 GPa. Each 1% of volume changes a by 0.14% and c by 0.71%.", "The integral of the spin density's size, which is 0.68 μB per atom, changes by −0.80% when squeezed and by +0.72% when stretched, so d ln m/d ln V is 0.38.", "The remaining notes are on the crystal's structure and ground state.", "In its magnetic order, a distortion strains the crystal by up to 0.3%, which is averaged out in the structure that is given."]}, "run_times": {"this_property": ["r²SCAN relaxation in a fixed cell, 8 runs (10 atoms, 504 k-points, spin-polarised): from 30 s (1 step) to 85 s (3 steps) on 16 vCPUs, summing to 6.0 min."]}}